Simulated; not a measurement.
{"formula": "Ac3Ga2RhO9", "space_group": "P-3m1", "property": "refractive index and optical absorption", "method": {"name": "r²SCAN by independent particles, moved to HSE06's gap, without excitons, local fields, phonons or spin–orbit coupling", "program": "dft", "known_error": "In our tests on 54 crystals with direct gaps over 1.2 eV, it missed the refractive index measured below the gap by 3% on average, while Abbe numbers were about a quarter too high, and absorption near the edge was often only half the measured."}, "notes": ["If this gap lies between the filled and the empty d levels of Rh, excitations within that shell can absorb light far below it.", "The onsets share the error of HSE06's gap. In our tests on 13 compounds of Ru, Rh or Os without moments, to which it gave under 2.3 eV, HSE06's gap was always wider than the measured one, by 0.35 eV on average.", "The remaining notes are on the crystal's structure and ground state.", "In our tests on compounds of Rh, Ir, Pd, Pt or Au with oxygen or a halogen, the gap in r²SCAN was typically 30 to 50% narrower than HSE06's, which may itself be too wide."], "structure": {"cell": {"a": 5.601, "c": 6.87}, "sites": [["Ga", "2d", "1/3", "2/3", 0.3397], ["Rh", "1a", 0, 0, 0], ["Ac", "1b", 0, 0, 0.5], ["Ac", "2d", "1/3", "2/3", 0.8383], ["O", "3f", 0.5, 0, 0.5], ["O", "6i", 0.17, 0.83, 0.1713]], "relaxed_in": "r²SCAN", "starting_structure": "a calculated one from the Alexandria database"}, "values": {"refractive_index_at_long_wavelengths": 2.14, "electronic_permittivity": 4.59, "refractive_index_at_589_nm": 2.19, "refractive_index_at_589_nm_by_polarisation": {"across c": 2.18, "along c": 2.2}, "birefringence_at_long_wavelengths": 0.008, "birefringence_at_589_nm": 0.011, "abbe_number": 34, "onset_of_direct_absorption_at_1_per_μm_eV": 3.44, "onset_above_band_gap_eV": 0.23, "onset_of_direct_absorption_at_10_per_μm_eV": 5.44, "direct_absorption_at_589_nm_per_μm": 0, "efficiency_of_an_ideal_solar_cell_0.5_μm_thick_by_direct_absorption_percent": 1.5}, "ground_state": {"method": "r²SCAN", "program": "dft", "energy_above_hull_meV_per_atom": 10, "magnetic_order": "none"}, "notes_on_the_results": {"notes": ["Every transition is moved up by 1.48 eV, which makes the least direct gap 3.20 eV, as in HSE06. That is also its band gap.", "The transition across r²SCAN's least direct gap, at L, is forbidden or nearly so: its Kane energy 2|p|²/m is under 0.01 eV. The first transition at that point whose mean Kane energy is 1 eV or more lies 2.25 eV higher.", "Some polarisation reaches 1 per μm at 3.37 eV, and at 3.51 eV all of them do, a spread of 0.14 eV. By axis, it is first reached at 3.51 eV across c and 3.37 eV along c.", "Up to 10 eV, the mean ε₂, smoothed by 0.1 eV, has peaks of 0.35 at 4.0 eV, 4.2 at 6.5 eV and 6.7 at 9.4 eV."]}, "run_times": {"this_property": ["HSE06 single point with band energies (15 atoms, 4×4×4 k-mesh, bands at 2 k-points): 28 s on 32 vCPUs (Intel Xeon).", "r²SCAN single point with independent-particle optics, 2 runs (15 atoms, 100 k-points): 50 s (1 k-point for the optics, 63 empty bands) and 16 min (84 empty bands, k·p interpolation between the k-points) on 4 vCPUs (Intel Xeon).", "Together these used 84 vCPU-minutes."]}}